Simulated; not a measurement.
{"material": "amorphous SiO₂/largely crystalline HfO₂ with an oxide layer of 75% Nb and 25% Ta", "family": "dipole layers between amorphous silica and largely crystalline hafnia", "design": {"dopant": "Ta", "codopant": "Nb", "share": 75}, "added_cations_1e14_per_cm2": {"Nb": 5.44, "Ta": 1.81}, "method": "Learned potentials made this structure. NEP89 quenched the two films, and PET-MAD relaxed them, and then, with every mass set to 25 u, melted the middle of the stack at 5000 K, held it at 3200 K for 4.5 ps, cooled it to 1400 K in 9 ps and then to 100 K, and relaxed it. r²SCAN at 500 eV (PAW, Γ point, dipole correction) then relaxed it for up to 12 steps, towards 0.12 eV/Å. Atoms tagged 0 stayed where the potentials put them, and those tagged 2 moved as one body. The undoped stacks' and crystalline oxides' values were calculated beforehand in the DFT code, with the same PAW files. A threshold shift is the vacuum step of a blank, which is the same stack with a layer of HfO₂, less this stack's.", "check_against_measurements": "This method missed its check: for six elements, differences between mean shifts were 0.32 V off, where 0.25 was allowed and predicting no change gives 0.44. That supports a large change's direction, and not its size. The other quantities are unchecked. No measured shift was compared for Nb.", "limits": "There is no silicon channel, gate metal or fixed charge, and the layer was put at the interface by hand. The potentials have no explicit long-range electrostatics. PET-MAD's energies favour large dipoles more than r²SCAN's do, so it probably exaggerates differences between layers. The slab's free faces can set its gap. The melt's height is fixed by an assumed volume for each oxide, which the added thickness mostly repeats.", "note": "This is one small glass. Its step scatters from glass to glass by 0.6 to 1.2 V, depending on the layer, so only the mean of many is a prediction. A state's shares are as the DFT code divides it among the atoms, and another division would give other shares.", "zero_of_the_shifts": "The blank only adds HfO₂ to HfO₂, which should shift nothing, yet its vacuum step lies 0.26 ± 0.05 V from that of the stack with no layer, for an unknown cause. So the zero of these shifts is unsure by about that much, and those from the blank were mostly more negative than the measured ones.", "threshold_shift_of_all_cells_V": {"mean": -0.292, "standard_error": 0.065, "cells": 128, "mean_from_the_stack_with_no_layer": -0.027}, "r2SCAN": {"vacuum_step_hafnia_less_silica_eV": -3.246, "slab_gap_eV": 1.008, "highest_filled_state_shares": {"Si": 0.06, "O": 0.94, "Hf": 0.0, "Nb": 0.0, "Ta": 0.0}, "lowest_empty_state_shares": {"Si": 0.0, "O": 0.32, "Hf": 0.05, "Nb": 0.63, "Ta": 0.0}, "threshold_shift_V": 1.314, "largest_force_left_eV_per_angstrom": 0.117, "dopants": {"Nb": {"effective_coordination_number": 4.33, "oxygen_bond_angstrom": 1.907, "share_of_its_oxygens_on_Si": 0.19, "share_of_its_oxygens_on_Hf": 0.54}, "Ta": {"effective_coordination_number": 4.72, "oxygen_bond_angstrom": 1.901, "share_of_its_oxygens_on_Si": 0.22, "share_of_its_oxygens_on_Hf": 0.22}}, "Si_O_Si_bridges": 44, "oxygens_on_one_Si": 8, "O_O_bonds": 0}, "structure_from_the_learned_potentials": {"cell_angstrom": [10.5, 10.5, 30.0], "elements": "Si O O O O Si Si O O O Si O Si O O Si Si O Si Si O O O O O O O Si O O Si O O O O O O O Si O Si Si O O Si O Si O O O O Si O O O O Si O O O Si O O Si O O Si O O Si Si Si O Hf Hf O O O O O O O O Hf O Hf O O O O O Hf O Hf O Hf O O O O O Hf Hf O O Hf Hf O O O O O Hf Hf O O O O Hf Hf O O O O Hf Hf O O O O Hf Hf O O Hf Hf O Hf Hf O O O Hf O O O Nb O O O O O O Nb Ta O O Ta Nb O O Nb O O Nb O O O Nb O O O", "tags": "0000010110110111001010101011001011000011011001010110110111100001101001002212221211111122212121211221211122121112221111221221121112222221122122111111111111111111111111111111", "positions_angstrom": [[2.89, 8.423, 5.971], [7.888, 6.806, 6.319], [8.286, 2.009, 7.297], [9.665, 8.575, 5.823], [4.387, 8.602, 5.395], [8.567, 0.736, 13.932], [6.776, 9.222, 8.852], [4.204, 3.3, 10.026], [0.26, 4.755, 13.113], [8.072, 8.752, 7.988], [10.357, 9.54, 12.336], [10.385, 7.59, 9.904], [1.938, 3.24, 7.038], [7.377, 10.414, 9.826], [4.927, 5.541, 11.828], [9.52, 6.286, 9.906], [1.843, 8.073, 8.512], [3.144, 2.26, 6.558], [8.037, 7.315, 12.244], [1.388, 6.0, 6.512], [6.35, 2.086, 10.713], [4.971, 0.527, 5.805], [1.365, 8.956, 12.452], [1.742, 9.541, 5.613], [10.366, 5.032, 10.507], [8.966, 5.626, 8.507], [8.215, 6.402, 10.946], [0.46, 5.519, 14.544], [0.643, 9.047, 7.97], [0.4, 2.81, 6.733], [0.371, 1.379, 10.338], [2.182, 4.626, 6.275], [3.976, 8.295, 11.963], [8.994, 2.276, 14.286], [7.006, 9.18, 5.56], [5.868, 2.868, 6.25], [1.496, 6.551, 8.044], [10.315, 5.756, 6.215], [2.405, 8.037, 11.587], [5.95, 8.284, 9.925], [8.16, 8.385, 6.394], [6.809, 0.622, 11.194], [7.762, 0.724, 12.519], [10.125, 0.452, 6.343], [8.85, 5.644, 6.884], [2.01, 1.572, 10.287], [0.329, 9.528, 6.433], [2.388, 8.3, 10.01], [4.987, 1.571, 8.309], [10.394, 2.624, 11.318], [2.179, 6.527, 12.153], [9.874, 1.693, 7.315], [10.364, 0.053, 11.083], [5.526, 10.257, 11.642], [2.157, 7.042, 5.535], [6.573, 7.974, 12.414], [5.458, 8.641, 11.445], [2.129, 3.979, 11.353], [9.179, 8.453, 12.288], [5.635, 9.435, 7.725], [4.702, 1.822, 6.716], [6.578, 3.609, 8.611], [3.113, 8.473, 7.588], [0.481, 4.125, 11.623], [9.226, 7.472, 17.24], [1.97, 3.516, 8.622], [2.619, 3.071, 10.043], [10.328, 1.296, 8.799], [8.047, 4.34, 6.419], [5.553, 2.645, 9.424], [7.188, 3.207, 7.141], [5.518, 9.542, 6.112], [3.547, 1.94, 22.777], [0.046, 0.469, 24.17], [1.9, 7.224, 19.347], [7.042, 1.939, 22.782], [5.292, 4.426, 24.547], [5.298, 6.868, 24.598], [5.406, 8.558, 20.854], [5.298, 9.676, 24.543], [1.978, 5.431, 14.994], [8.75, 5.829, 20.716], [8.828, 8.491, 20.622], [3.563, 9.936, 20.459], [3.56, 8.5, 19.087], [0.058, 4.702, 20.529], [0.044, 4.467, 22.59], [0.041, 7.19, 22.785], [0.052, 9.718, 22.586], [7.235, 8.193, 15.841], [1.799, 9.673, 24.541], [5.225, 7.227, 19.136], [3.544, 4.468, 22.591], [3.552, 4.649, 20.513], [0.045, 1.942, 22.784], [7.01, 4.631, 20.496], [1.758, 8.575, 20.929], [3.545, 7.188, 22.787], [8.793, 4.427, 24.546], [8.692, 2.587, 17.109], [7.049, 7.186, 22.779], [1.716, 2.092, 19.194], [0.62, 8.312, 16.647], [1.991, 7.067, 17.133], [1.799, 1.615, 24.593], [3.548, 0.469, 24.168], [5.229, 2.129, 19.084], [8.791, 6.871, 24.605], [6.986, 8.622, 18.645], [7.422, 5.235, 16.101], [0.015, 0.876, 18.872], [3.551, 9.713, 22.586], [7.045, 5.72, 24.174], [8.793, 3.057, 23.072], [8.803, 3.3, 20.895], [5.368, 0.581, 20.428], [0.469, 8.761, 18.671], [10.496, 6.255, 19.108], [7.044, 0.471, 24.173], [8.794, 8.306, 23.07], [8.724, 0.544, 20.579], [1.792, 4.423, 24.546], [8.799, 9.68, 24.538], [5.282, 3.314, 20.938], [8.854, 2.104, 19.149], [1.794, 8.304, 23.07], [1.817, 0.594, 20.644], [7.213, 0.598, 18.402], [6.979, 3.201, 19.049], [5.293, 1.62, 24.6], [5.294, 3.059, 23.072], [5.298, 8.305, 23.071], [1.789, 6.865, 24.599], [7.045, 9.716, 22.589], [0.04, 5.719, 24.175], [7.041, 9.917, 20.321], [0.056, 3.388, 19.003], [1.796, 3.057, 23.07], [3.542, 5.718, 24.177], [5.325, 5.818, 20.632], [8.793, 1.619, 24.599], [7.046, 4.464, 22.591], [0.103, 9.983, 20.361], [6.544, 3.018, 14.99], [4.935, 2.032, 17.086], [9.929, 10.359, 13.73], [3.616, 6.192, 16.152], [10.444, 7.101, 14.982], [3.511, 3.219, 19.093], [3.952, 3.714, 13.78], [8.174, 6.485, 13.675], [4.897, 7.114, 17.089], [7.15, 6.126, 18.906], [8.33, 6.72, 15.53], [4.718, 2.952, 15.328], [3.751, 1.31, 15.02], [4.189, 4.445, 16.418], [8.34, 3.468, 15.604], [3.605, 5.428, 12.883], [9.784, 4.792, 15.456], [4.237, 6.522, 14.446], [8.743, 7.126, 19.199], [1.915, 9.77, 16.261], [5.118, 9.951, 16.674], [3.165, 0.639, 16.699], [1.814, 5.816, 20.8], [7.72, 0.243, 15.302], [3.512, 5.975, 18.943], [6.861, 9.862, 16.83], [1.99, 1.954, 17.105], [1.753, 3.313, 20.936], [3.46, 0.655, 18.726]]}, "structure_after_r2SCAN": {"cell_angstrom": [10.5, 10.5, 30.0], "elements": "Si O O O O Si Si O O O Si O Si O O Si Si O Si Si O O O O O O O Si O O Si O O O O O O O Si O Si Si O O Si O Si O O O O Si O O O O Si O O O Si O O Si O O Si O O Si Si Si O Hf Hf O O O O O O O O Hf O Hf O O O O O Hf O Hf O Hf O O O O O Hf Hf O O Hf Hf O O O O O Hf Hf O O O O Hf Hf O O O O Hf Hf O O O O Hf Hf O O Hf Hf O Hf Hf O O O Hf O O O Nb O O O O O O Nb Ta O O Ta Nb O O Nb O O Nb O O O Nb O O O", "tags": "0000010110110111001010101011001011000011011001010110110111100001101001002212221211111122212121211221211122121112221111221221121112222221122122111111111111111111111111111111", "positions_angstrom": [[2.89, 8.423, 5.971], [7.888, 6.806, 6.319], [8.286, 2.009, 7.297], [9.665, 8.575, 5.823], [4.387, 8.602, 5.395], [8.766, 0.517, 13.714], [6.776, 9.222, 8.852], [4.212, 3.25, 10.029], [0.218, 4.509, 12.967], [8.072, 8.752, 7.988], [10.448, 9.272, 12.171], [10.507, 7.461, 10.048], [1.938, 3.24, 7.038], [7.366, 10.441, 9.764], [5.014, 5.485, 11.42], [9.603, 6.196, 9.889], [1.843, 8.073, 8.512], [3.144, 2.26, 6.558], [8.035, 7.179, 12.127], [1.388, 6.0, 6.512], [6.333, 2.057, 10.735], [4.971, 0.527, 5.805], [1.416, 8.665, 12.442], [1.742, 9.541, 5.613], [10.343, 4.82, 10.394], [8.966, 5.626, 8.507], [8.229, 6.306, 10.826], [0.576, 5.167, 14.381], [0.643, 9.047, 7.97], [0.4, 2.81, 6.733], [0.448, 1.194, 10.274], [2.182, 4.626, 6.275], [4.022, 8.205, 11.951], [9.255, 2.048, 14.029], [7.006, 9.18, 5.56], [5.868, 2.868, 6.25], [1.496, 6.551, 8.044], [10.315, 5.756, 6.215], [2.488, 7.872, 11.51], [6.0, 8.268, 9.936], [8.16, 8.385, 6.394], [6.829, 0.585, 11.151], [7.917, 0.613, 12.352], [10.125, 0.452, 6.343], [8.85, 5.644, 6.884], [2.083, 1.425, 10.173], [0.329, 9.528, 6.433], [2.463, 8.299, 9.978], [4.987, 1.571, 8.309], [10.456, 2.392, 11.284], [2.303, 6.315, 11.946], [9.874, 1.693, 7.315], [10.522, -0.196, 10.939], [5.603, 10.188, 11.694], [2.157, 7.042, 5.535], [6.586, 7.828, 12.4], [5.499, 8.576, 11.456], [2.14, 3.809, 11.291], [9.149, 8.327, 12.259], [5.635, 9.435, 7.725], [4.702, 1.822, 6.716], [6.578, 3.609, 8.611], [3.113, 8.473, 7.588], [0.472, 3.916, 11.494], [9.366, 7.129, 16.909], [1.97, 3.516, 8.622], [2.648, 2.936, 9.961], [10.328, 1.296, 8.799], [8.047, 4.34, 6.419], [5.578, 2.626, 9.418], [7.188, 3.207, 7.141], [5.518, 9.542, 6.112], [3.711, 1.416, 22.299], [0.21, -0.054, 23.692], [2.06, 6.753, 18.883], [7.207, 1.416, 22.303], [5.456, 3.903, 24.069], [5.462, 6.345, 24.12], [5.569, 8.061, 20.409], [5.463, 9.153, 24.065], [2.085, 4.941, 14.777], [8.914, 5.316, 20.279], [8.998, 7.99, 20.208], [3.716, 9.468, 19.985], [3.726, 8.02, 18.65], [0.226, 4.217, 20.053], [0.208, 3.944, 22.112], [0.205, 6.667, 22.306], [0.216, 9.195, 22.108], [7.38, 7.839, 15.503], [1.963, 9.15, 24.063], [5.389, 6.76, 18.676], [3.708, 3.945, 22.113], [3.709, 4.152, 20.025], [0.209, 1.419, 22.306], [7.156, 4.155, 20.03], [1.916, 8.081, 20.478], [3.709, 6.665, 22.309], [8.957, 3.904, 24.067], [8.812, 2.124, 16.752], [7.213, 6.663, 22.3], [1.882, 1.606, 18.701], [0.795, 7.978, 16.239], [2.146, 6.701, 16.708], [1.963, 1.092, 24.115], [3.712, -0.054, 23.69], [5.4, 1.629, 18.605], [8.955, 6.348, 24.126], [7.131, 8.184, 18.239], [7.477, 4.853, 15.788], [0.162, 0.404, 18.424], [3.715, 9.19, 22.108], [7.209, 5.197, 23.696], [8.957, 2.534, 22.594], [8.962, 2.797, 20.444], [5.493, 0.103, 20.012], [0.676, 8.333, 18.256], [10.647, 5.789, 18.658], [7.208, -0.052, 23.694], [8.958, 7.783, 22.591], [8.885, 0.034, 20.138], [1.956, 3.9, 24.068], [8.963, 9.156, 24.059], [5.438, 2.813, 20.472], [9.006, 1.616, 18.732], [1.958, 7.781, 22.591], [1.981, 0.114, 20.18], [7.271, 0.177, 18.044], [7.125, 2.756, 18.597], [5.457, 1.097, 24.122], [5.458, 2.536, 22.594], [5.462, 7.782, 22.592], [1.953, 6.342, 24.121], [7.21, 9.193, 22.111], [0.204, 5.196, 23.697], [7.167, 9.45, 19.897], [0.213, 2.911, 18.541], [1.96, 2.534, 22.592], [3.706, 5.195, 23.699], [5.467, 5.321, 20.158], [8.957, 1.096, 24.121], [7.21, 3.941, 22.112], [0.274, 9.513, 19.918], [6.737, 2.621, 14.587], [5.099, 1.578, 16.604], [10.12, 10.151, 13.559], [3.763, 5.749, 15.785], [10.584, 6.749, 14.68], [3.68, 2.739, 18.617], [4.23, 3.389, 13.297], [8.224, 6.187, 13.442], [5.091, 6.684, 16.663], [7.316, 5.666, 18.47], [8.456, 6.316, 15.268], [4.893, 2.566, 14.834], [3.891, 0.943, 14.511], [4.382, 3.997, 15.983], [8.459, 3.128, 15.327], [3.72, 5.104, 12.438], [9.884, 4.512, 15.34], [4.292, 6.127, 14.081], [8.897, 6.661, 18.797], [2.133, 9.351, 15.81], [5.224, 9.509, 16.225], [3.367, 0.243, 16.183], [1.978, 5.32, 20.325], [7.888, -0.043, 15.025], [3.661, 5.494, 18.449], [6.971, 9.469, 16.418], [2.157, 1.524, 16.64], [1.92, 2.814, 20.462], [3.624, 0.187, 18.257]]}, "run_times": ["melt and quench of 2 cells with the learned potential PET-MAD, 64 runs (172 atoms): 2,526 to 6,703 s each on 4 vCPUs (AMD EPYC, Intel Xeon).", "r²SCAN relaxation, 128 runs (172 atoms): 105 to 1,336 s each on 16 vCPUs (AMD EPYC, Intel Xeon).", "HSE06 single point, 4 runs (172 atoms): 536 to 884 s each on 16 vCPUs (AMD EPYC)."]}